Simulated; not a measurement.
{"material": "amorphous Si₅₈H₄₂ at 1.776 g/cm³", "nominal_atomic_percent": {"H": 42.0, "Si": 58.0}, "how_its_cells_were_made": "Learned potentials (NEPs) cooled 6 melts of about 143 atoms (starting temperature 2100 to 2500 K) at 4.7 to 310 K/ps, at the stated density. Of several coolings of each, the amorphous one of lowest energy was annealed by the learned potential PET-MAD. The amorphous ones were 6 from NEP89. VASP, in r²SCAN+rVV10 without spin, then relaxed each glass's atoms at 0 K. Springs hindered gas molecules from forming while it was hot. The density is an input. So fast a quench leaves far more dangling bonds than a real film has, and the composition may really crystallise or unmix.", "cell": "Number 6 of 6. One cell's values scatter about the glass's.", "atoms_in_the_cell": {"H": 60, "Si": 83}, "structure": {"method": "A learned potential's quench, last relaxed in r²SCAN+rVV10 by our DFT code.", "cubic_cell_side_angstrom": 13.077, "positions_angstrom": {"H": [[7.52, 2.65, 6.53], [10.73, 5.23, 1.55], [5.01, 7.77, 10.78], [8.64, 6.9, 6.41], [12.24, 11.21, 10.22], [10.66, 7.45, 0.8], [3.55, 6.24, 0.24], [10.2, 11.69, 6.0], [9.94, 4.47, 11.23], [10.49, 8.02, 2.8], [12.61, 0.6, 9.46], [2.49, 8.4, 10.97], [12.92, 5.49, 2.3], [10.49, 10.46, 11.41], [3.49, 4.25, 1.81], [8.65, 4.58, 4.88], [6.02, 4.9, 1.48], [7.95, 3.45, 10.24], [0.25, 5.76, 5.11], [12.11, 6.95, 7.77], [4.63, 11.08, 6.72], [7.66, 2.86, 12.12], [6.46, 10.35, 12.03], [11.96, 4.84, 12.74], [12.85, 11.84, 12.69], [11.47, 12.41, 3.32], [0.17, 3.09, 9.02], [4.94, 9.02, 6.07], [4.47, 1.99, 11.81], [4.17, 8.61, 0.37], [9.97, 12.51, 0.2], [12.12, 8.85, 10.19], [7.78, 7.32, 2.11], [11.83, 12.09, 8.06], [5.46, 10.03, 9.53], [10.47, 6.16, 4.85], [5.21, 4.24, 12.37], [1.91, 10.61, 8.78], [0.1, 7.85, 4.65], [13.02, 10.19, 5.19], [2.37, 8.48, 8.21], [0.05, 9.24, 2.53], [2.0, 8.86, 1.1], [6.72, 4.17, 8.35], [1.9, 6.86, 6.49], [9.74, 10.06, 1.5], [8.15, 5.88, 8.64], [10.85, 0.49, 6.83], [9.58, 3.59, 8.95], [0.95, 4.73, 7.19], [8.37, 5.29, 12.84], [2.48, 8.87, 5.53], [12.68, 9.58, 12.41], [7.87, 11.31, 0.75], [10.22, 5.76, 8.1], [9.91, 1.33, 9.39], [0.2, 9.01, 8.15], [8.25, 1.32, 4.9], [7.08, 7.4, 12.89], [10.97, 10.39, 3.02]], "Si": [[10.22, 9.56, 8.31], [5.85, 8.27, 6.98], [12.07, 8.41, 7.51], [7.01, 12.77, 2.63], [7.91, 6.58, 9.92], [8.38, 9.56, 4.7], [9.96, 0.67, 12.45], [11.98, 1.7, 13.0], [0.28, 4.49, 5.88], [2.33, 1.96, 9.47], [7.42, 11.63, 7.65], [4.98, 0.98, 7.03], [10.54, 4.06, 2.44], [8.48, 3.0, 2.13], [5.0, 0.81, 3.08], [5.02, 4.48, 10.91], [6.41, 0.21, 0.34], [5.66, 11.99, 6.14], [4.15, 1.12, 10.63], [12.05, 2.27, 2.2], [1.39, 5.8, 9.54], [6.61, 3.38, 9.6], [3.54, 3.98, 4.81], [4.48, 7.08, 3.3], [1.58, 2.84, 4.95], [4.28, 1.09, 0.93], [9.2, 5.69, 11.66], [6.6, 9.72, 8.62], [5.94, 1.22, 9.19], [2.44, 7.04, 7.86], [10.49, 9.18, 3.74], [0.99, 0.75, 5.86], [7.16, 8.2, 1.08], [8.06, 1.88, 0.08], [9.22, 10.71, 6.56], [4.96, 8.7, 1.63], [11.15, 11.5, 9.25], [1.41, 8.63, 2.45], [2.66, 12.6, 0.24], [10.56, 7.47, 12.39], [12.28, 8.89, 5.24], [11.7, 1.24, 5.88], [9.69, 0.08, 10.18], [6.11, 11.74, 11.58], [6.53, 10.98, 4.09], [8.54, 10.0, 0.64], [2.69, 0.6, 7.59], [12.58, 3.72, 11.96], [1.55, 0.03, 3.64], [1.48, 7.34, 11.29], [11.03, 0.72, 3.65], [0.5, 0.06, 12.49], [0.81, 0.37, 10.21], [7.58, 7.57, 5.6], [12.52, 8.38, 11.54], [9.44, 9.44, 11.7], [2.81, 2.88, 1.09], [10.11, 4.72, 4.64], [1.8, 3.89, 12.36], [1.1, 6.28, 2.14], [2.08, 6.06, 0.04], [5.14, 4.92, 6.23], [8.69, 1.09, 3.49], [5.57, 6.55, 10.11], [3.69, 12.47, 4.3], [3.77, 11.98, 11.24], [12.61, 4.29, 9.65], [11.29, 3.53, 6.24], [8.47, 8.81, 9.68], [4.71, 6.49, 7.91], [2.38, 11.94, 9.27], [1.25, 2.2, 2.73], [2.26, 11.34, 2.26], [7.44, 12.62, 9.77], [6.09, 2.81, 6.1], [2.8, 4.08, 10.27], [6.29, 6.04, 4.41], [3.01, 5.33, 3.02], [10.68, 4.37, 8.33], [6.68, 4.4, 2.73], [5.38, 2.88, 3.9], [3.05, 8.74, 4.16], [4.36, 10.4, 3.23]]}}, "density": {"method": "It's an input.", "g_per_cm3": 1.78}, "pressure": {"method": "The static pressure at that density, in r²SCAN+rVV10 by our DFT code.", "known_error": "It was within 1.5 GPa of VASP's in 19 films. It depends on the quench, and isn't a prediction of a deposited film's stress.", "gpa": 1.6}, "thermal_conductivity": {"method": "Calculated by the harmonic theory of Allen and Feldman, in r²SCAN+rVV10 without spin, by our plane-wave PAW DFT code. That relaxed the cell's atoms again at its volume, to 0.003 eV/Å, and found its force constants by perturbation theory, at 500 eV and the k-point (¼, ¼, ¼). They were interpolated to 4×4×4 wavevectors, with the long-ranged forces of the Born charges. A mode's diffusivity sums its couplings to the others by the heat flux, and we gave that sum's delta function a Gaussian's standard deviation of 1.1 meV, which is four spacings of the lower half of the modes. The modes have Bose–Einstein statistics, and the structure is frozen at every temperature. Anharmonicity, the long free paths of sound waves, any electrons' heat and a film's interfaces are left out.", "known_error": "It failed its check, and can read far too low. For 17 films of silicon nitride, silicon and carbon at room temperature, it gave a median 0.7 of the measured value, and 0.4 to 1.0 for eight in ten. It told them apart no better than one constant does. Hydrogenated silicon came out at a third of the measured value, and a bulk diamond-like carbon at under a tenth. Three carbon films read 0.8 to 1.5 at room temperature, and 0.4 to 0.9 at 100 K.", "at_300_k_w_per_m_k": 0.4, "along_x_y_and_z_at_300_k_w_per_m_k": [0.417, 0.34, 0.443], "by_temperature_w_per_m_k": {"100 K": 0.251, "150 K": 0.312, "200 K": 0.352, "250 K": 0.38, "300 K": 0.4, "400 K": 0.425, "500 K": 0.438, "600 K": 0.447}}, "dielectric_response": {"method": "Perturbation theory in r²SCAN+rVV10 by our DFT code, on a shifted 2×2×2 mesh, with the ions' part from the harmonic modes at Γ. One soft mode can dominate that part in a cell.", "known_error": "These weren't checked against measurements, and defect levels in a quenched cell's gap can inflate them. In 16 cells the electronic constant was a median 7% above that of a method in VASP, and the static one 11%.", "electronic_dielectric_constant": 8.26, "static_dielectric_constant": 10.4, "mean_born_charges_e": {"H": -0.54, "Si": 0.39}}, "run_times": ["r²SCAN+rVV10 relaxation, perturbation theory with a field and Allen–Feldman sums in our DFT code (143 atoms): 1,979 s on 16 vCPUs (AMD EPYC)."]}